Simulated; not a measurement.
{"formula": "HoAu2", "space_group": "I4/mmm", "property": "relaxed structure and ground state", "method": {"name": "HSEsol", "program": "our DFT code", "in_general": "The crystal is relaxed with density functional theory in our DFT code, a plane-wave PAW code, using HSEsol, a hybrid of PBEsol with a quarter of exact exchange at short range, with spin. DFT starts from a learned potential's guess (PET-MAD or PET-OMat) where that lies near the starting structure, and from the starting structure too where the guess goes far. A few collinear magnetic orders are tried wherever a moment survives, and the relaxation keeps the starting symmetry unless such an order lowers it. All this is at 0 K, for perfectly ordered crystals, without zero-point energy, spin–orbit coupling, a Hubbard U or long-range dispersion forces. Here r²SCAN relaxes each crystal first and searches its magnetic orders. HSEsol then relaxes it again on a coarser k-mesh, and its energy is corrected to the usual mesh by the change that r²SCAN shows between the two. In HSE06, where we tested it, that leaves an error of about 2 meV per atom in an insulator, and up to 20 in a metal. Where both functionals give a crystal no moments and a gap of over 0.15 eV, and r²SCAN shows that the coarser mesh displaces its structure, that is corrected in the same way.", "caveats": ["Holding 4f in the core can leave false steps in formation energy against La and Lu, which keep it in the valence. We haven't measured them in HSEsol. A frozen 4f shell overstates the lanthanides' contraction. In our r²SCAN tests against measured cells, insulators' volumes were typically 2% too large with Pr or Nd and 1 to 2% too small with Dy to Tm, against 0.5% too large with Y, La or Lu.", "HSEsol keeps HSE06's screening length, which HSE06's authors chose partly by its agreement with 13 solids' measured band gaps.", "Our PAW files hold the 4f electrons of Ho in the core, as those of a trivalent ion, so its 4f moments and levels are left out unless a method treats that shell by name."]}, "notes": ["Ho is calculated as trivalent, with its 4f electrons held in the core, so their moment and levels are left out. Its PAW file is pslibrary's, regenerated by Quantum ESPRESSO 7.5's atomic code with an added f projector that was set by agreement with VASP.", "Holding 4f in the core can leave false steps in formation energy against La and Lu, which keep it in the valence. We haven't measured them in HSEsol. A frozen 4f shell overstates the lanthanides' contraction. In our r²SCAN tests against measured cells, insulators' volumes were typically 2% too large with Pr or Nd and 1 to 2% too small with Dy to Tm, against 0.5% too large with Y, La or Lu.", "HSEsol began from r²SCAN's result, and ran on a coarser k-mesh. Its energy is corrected to the usual mesh by the change that r²SCAN shows between the two, which in a metal leaves it uncertain by 5 to 20 meV per atom."], "structure": {"cell": {"a": 3.659, "c": 8.888}, "sites": [["Ho", "2a", 0, 0, 0], ["Au", "4e", 0, 0, 0.3342]], "relaxed_in": "HSEsol", "starting_structure": "a measured one from the Crystallography Open Database", "before_relaxation": {"space_group": "I4/mmm", "cell": {"a": 3.677, "c": 8.94}, "sites": [["Ho", "2a", 0, 0, 0], ["Au", "4e", 0, 0, 0.333]]}}, "values": {"volume_Å3_per_atom": 19.83, "density_g_per_cm3": 15.6, "formation_energy_eV_per_atom": -0.921, "band_gap_eV": 0.0, "magnetic_order_without_4f_moments": "none"}, "measured": ["Measured at an unlisted temperature: a = 3.677 Å and c = 8.940 Å (Atoji, The Journal of Chemical Physics, 1972; COD 1510419). The relaxed volume is 1.6% smaller. In the measured cell, the relaxed fractional coordinates put every atom within 0.02 Å of its measured place."], "notes_on_the_results": {"notes": ["Relaxed HoAu₂: space group I4/mmm, 3 atoms in the primitive cell, 19.83 Å³ per atom, 15.60 g/cm³", "Neighbours: Ho has 10 Au (2 at 2.97 and 8 at 2.98 Å) and 4 Ho at 3.66 Å. Au has 5 Au (1 at 2.95 and 4 at 2.99 Å) and 5 Ho (1 at 2.97 and 4 at 2.98 Å).", "Formation energy: −0.921 eV per atom, from hcp Ho (space group P6_3/mmc, with weak ferromagnetic 5d moments in HSEsol) and fcc Au (space group Fm-3m).", "Magnetism: no moments. Ho's 4f moment is left out, since its 4f electrons are held in the core. No lower state with moments came from a search in r²SCAN.", "r²SCAN had relaxed the crystal to 20.44 Å³ per atom.", "Band gap (HSEsol): none, so it is a metal."]}, "run_times": {"this_calculation": ["Our DFT code, r²SCAN single point, 6 runs (3 atoms): from 3 s (512 k-points, spin-polarised, light settings) to 8 s (3,888 k-points) on 4 vCPUs (AMD EPYC), summing to 28 s.", "Our DFT code, r²SCAN relaxation (3 atoms, 600 k-points, 6 steps): 6 s on 4 vCPUs (AMD EPYC).", "Our DFT code, r²SCAN relaxation (3 atoms, 3,888 k-points, 5 steps): 11 s on 16 vCPUs (Intel Xeon).", "Our DFT code, HSEsol relaxation (3 atoms, 432 k-points, 5 steps): 1.7 min on 16 vCPUs (AMD EPYC).", "Together these used 33 vCPU-minutes."]}}